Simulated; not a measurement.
{"formula": "C9H17NO3", "space_group": "P2_1", "property": "band gap", "method": {"name": "HSE06, without phonons or spin–orbit coupling, but for the values that name the coupling", "program": "dft", "known_error": "In our tests on crystals of molecules or rare-gas atoms, HSE06's gap was 2 to 4.6 eV narrower than our G₀W₀'s and 3.8 narrower than one measured band gap, though 0.3 above one edge of absorption."}, "notes": ["HSE06's band edges were sought on its k-mesh, at points where the ground state's bands lie at or near their edges, and where its own levels pointed to a narrower gap. So a place that symmetry doesn't fix is usually taken from those bands, and is only rough.", "Coordinates of k are in the reciprocal axes of the conventional cell."], "structure": {"cell": {"a": 5.818, "b": 10.959, "c": 7.608, "beta": 85.69}, "sites": [["C", "2a", -0.0176, 0, 0.1345], ["C", "2a", 0.1501, 0.0152, 0.651], ["C", "2a", 0.2125, 0.7019, 0.9132], ["C", "2a", 0.231, 0.5632, 0.9188], ["C", "2a", 0.3086, 0.1945, 0.479], ["C", "2a", 0.3598, 0.0974, 0.6145], ["C", "2a", 0.4189, 0.7652, 0.9888], ["C", "2a", 0.4323, 0.7313, 0.1803], ["C", "2a", 0.4323, 0.5212, 0.4526], ["H", "2a", -0.0014, 0.5694, 0.3], ["H", "2a", 0.1084, 0.9695, 0.5301], ["H", "2a", 0.0528, 0.7309, 0.9861], ["H", "2a", 0.0917, 0.8521, 0.2431], ["H", "2a", 0.1576, 0.2483, 0.5239], ["H", "2a", 0.1833, 0.9454, 0.7486], ["H", "2a", 0.2017, 0.7313, 0.7765], ["H", "2a", 0.2754, 0.1495, 0.3554], ["H", "2a", 0.2529, 0.5327, 0.054], ["H", "2a", 0.2996, 0.124, 0.8923], ["H", "2a", 0.382, 0.5302, 0.8392], ["H", "2a", 0.2854, 0.5792, 0.4923], ["H", "2a", 0.4553, 0.2557, 0.4558], ["H", "2a", 0.397, 0.8642, 0.9828], ["H", "2a", 0.4217, 0.2403, 0.0877], ["H", "2a", 0.382, 0.4582, 0.3508], ["H", "2a", 0.5237, -0.0333, 0.4346], ["O", "2a", 0.0588, 0.3965, 0.7822], ["O", "2a", 0.1774, 0.0401, 0.0991], ["O", "2a", 0.287, 0.7707, 0.2963], ["N", "2a", 0.4009, 0.1538, 0.7858]], "relaxed_in": "r²SCAN+rVV10", "starting_structure": "a measured one from the Crystallography Open Database"}, "values": {"band_gap_eV": 6.55, "gap_type": "indirect, but nearly direct", "valence_top_at": "zone-boundary point k = (0.5, 0, 0)", "conduction_bottom_at": "near k = (0.26, 0.02, 0.15)", "least_direct_gap_eV": 6.56, "least_direct_gap_at": "zone-boundary point k = (0.5, 0, 0)", "band_gap_with_spin_orbit_eV": 6.55}, "ground_state": {"method": "r²SCAN+rVV10", "program": "dft", "energy_above_hull_meV_per_atom": 79, "band_gap_eV": 5.37, "magnetic_order": "none"}, "notes_on_the_results": {"notes": ["At their nearest, the two edges' k-points lie 0.30 Å⁻¹ apart.", "Spin–orbit coupling doesn't change the gap in r²SCAN on this structure, and so is taken not to change HSE06's.", "The remaining notes are on the crystal's structure and ground state.", "Its volume ends 8% smaller than in the measured structure from which it began. The calculation leaves out thermal and zero-point expansion."]}, "run_times": {"this_property": ["HSE06 single point with band energies (60 atoms, 12 k-points, bands at 7 k-points): 41 s on 16 vCPUs (Intel Xeon).", "r²SCAN single point, 2 runs (60 atoms): 6 s (24 k-points) and 21 s (84 k-points) on 16 vCPUs.", "r²SCAN single point with band energies, 3 runs (60 atoms, 24 k-points): from 17 s (bands at 17 k-points) to 39 s (bands at 76 k-points) on 16 vCPUs (Intel Xeon), summing to 79 s.", "r²SCAN+SOC single point with band energies (60 atoms, 24 k-points, with a search for the band edges over many further k-points): 1.8 min on 16 vCPUs (Intel Xeon).", "Together these used 68 vCPU-minutes.", "Of these, the runs added for a study of the band edges with spin–orbit coupling (methods run: r²SCAN, r²SCAN+SOC) used 57 vCPU-minutes.", "A calculation may also rest on runs that weren't added for it."]}}